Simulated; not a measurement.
{"formula": "Sr2PdIn6", "space_group": "P-3m1", "property": "plasma frequency and Fermi velocity", "method": {"name": "r²SCAN", "program": "The DFT code and BoltzTraP2 26.3.1", "known_error": "In our tests on 28 metals, its plasma frequencies missed the measured ones by 13% in the median and were mostly too high, most of all in the magnets Fe and FeSn, at 1.7 and 2.6 times the measured."}, "notes": ["BoltzTraP2 interpolated the bands from 814 irreducible k-points. The sums over the Fermi surface are at 300 K, without spin–orbit coupling. The plasma frequency is Drude's, unscreened. All electrons are taken to have one mean free path λ, which isn't calculated. Correlations that make electrons heavier are left out."], "values": {"plasma_frequency_eV": 4.77, "rms_fermi_velocity_1e5_m_per_s": 6.96, "resistivity_times_mean_free_path_1e-16_ohm_m2": 15.6, "lowest_plasma_frequency_eV": 4.53, "highest_plasma_frequency_eV": 4.88, "resistivity_times_mean_free_path_along_best_axis_1e-16_ohm_m2": 14.9, "resistivity_times_mean_free_path_along_worst_axis_1e-16_ohm_m2": 17.4}, "structure": {"cell": {"a": 6.56, "c": 6.358}, "sites": [["Sr", "2d", "1/3", "2/3", 0.155], ["Pd", "1a", 0, 0, 0], ["In", "6i", 0.1711, 0.8289, 0.6861]], "relaxed_in": "r²SCAN", "starting_structure": "a calculated one from the Alexandria database"}, "ground_state": {"method": "r²SCAN", "program": "dft", "energy_above_hull_meV_per_atom": 77, "magnetic_order": "none"}, "notes_on_the_results": {"notes": ["The plasma frequency is 4.88 eV in the ab plane and 4.53 along c, with a root mean square of 4.77. On their own k-mesh, these sums have 0.47 states per eV and atom at the Fermi level.", "The resistivity times λ is 14.9 × 10⁻¹⁶ Ω m² in the ab plane and 17.4 along c, with a harmonic mean of 15.6."]}, "run_times": {"this_property": ["r²SCAN single point with band energies (9 atoms, 180 k-points, bands at 51 k-points): 10 s on 4 vCPUs (AMD EPYC).", "r²SCAN single point with band energies, 6 runs (9 atoms, 180 k-points): from 8 s (bands at 119 k-points) to 23 s (bands at 814 k-points) on 16 vCPUs (AMD EPYC), summing to 90 s.", "BoltzTraP2, band interpolation and Boltzmann transport, 4 runs (9 atoms, 5 bands): from 6 s (51 irreducible k-points) to 11 s (814 irreducible k-points) on 4 vCPUs (AMD EPYC), summing to 35 s.", "Together these used 27 vCPU-minutes."]}}